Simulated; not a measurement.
{"formula": "C13H18O2", "space_group": "P-1", "property": "band gap under pressure", "method": {"name": "r²SCAN+rVV10, from cells of slightly less and more volume with the shape and atoms relaxed, at 0 K", "program": "dft", "known_error": "In our tests of r²SCAN on nine mostly stiff crystals without moments, the gap's dE/d ln V was on average 1.0 eV from the measured one and its dE/dP 7 meV per GPa, though a soft crystal's error per GPa can be many times that."}, "notes": ["Its molecules, chains or layers are only weakly bound to one another, so the modulus, and any slope per GPa, is rough.", "The remaining notes are on the crystal's structure and ground state.", "In a crystal of molecules, the gap in r²SCAN+rVV10 was typically 35 to 45% narrower than by G₀W₀ in our tests."], "caution": "Some of these results are doubtful; see the notes after them.", "values": {"gap_slope_with_pressure_meV_per_GPa": -39.6, "gap_slope_with_log_volume_eV": 0.51, "least_direct_gap_slope_with_log_volume_eV": 0.51, "hydrostatic_bulk_modulus_GPa": 12.9}, "structure": {"cell": {"a": 6.549, "b": 7.253, "c": 10.939, "alpha": 94.86, "beta": 93.07, "gamma": 92.01}, "sites": [["C", "2i", 0.0229, 0.3095, 0.1449], ["C", "2i", 0.0256, 0.0028, 0.2055], ["C", "2i", 0.032, 0.2284, 0.4699], ["C", "2i", 0.061, 0.5161, 0.174], ["C", "2i", 0.0998, 0.1999, 0.2502], ["C", "2i", 0.1836, 0.9707, 0.8549], ["C", "2i", 0.1955, 0.77, 0.8843], ["C", "2i", 0.2526, 0.194, 0.5034], ["C", "2i", 0.2909, 0.5553, 0.2011], ["C", "2i", 0.3248, 0.2378, 0.2852], ["C", "2i", 0.3318, 0.1018, 0.8744], ["C", "2i", 0.3739, 0.447, 0.3057], ["C", "2i", 0.3857, 0.1369, 0.3974], ["H", "2i", 0.0217, 0.4359, 0.7457], ["H", "2i", 0.0051, 0.5916, 0.0973], ["H", "2i", 0.0242, 0.9078, 0.2777], ["H", "2i", 0.1156, 0.264, 0.0679], ["H", "2i", 0.129, 0.9494, 0.1362], ["H", "2i", 0.2511, 0.7553, 0.9788], ["H", "2i", 0.2542, 0.0942, 0.5727], ["H", "2i", 0.3005, 0.6976, 0.8241], ["H", "2i", 0.3103, 0.2404, 0.8468], ["H", "2i", 0.3233, 0.7031, 0.2252], ["H", "2i", 0.3104, 0.5041, 0.3907], ["H", "2i", 0.311, 0.3254, 0.5517], ["H", "2i", 0.3711, 0.5172, 0.1174], ["H", "2i", 0.367, -0.0127, 0.3746], ["H", "2i", 0.4068, 0.1807, 0.2067], ["H", "2i", 0.4796, 0.0753, 0.9175], ["H", "2i", 0.4532, 0.8319, 0.5744], ["H", "2i", 0.4595, 0.5321, 0.6816], ["O", "2i", 0.026, 0.7436, 0.646], ["O", "2i", 0.0957, 0.7572, 0.4535]], "relaxed_in": "r²SCAN+rVV10", "starting_structure": "a measured one from the Crystallography Open Database"}, "ground_state": {"method": "r²SCAN+rVV10", "program": "dft", "energy_above_hull_meV_per_atom": 122, "band_gap_eV": 4.78, "magnetic_order": "none"}, "notes_on_the_results": {"notes": ["With 2% less and more volume (steps of 0.02 in ln V), and the shape and atoms relaxed, the pressure changes by +0.28 and −0.23 GPa, which is a bulk modulus of 12.9 GPa. Each 1% of volume changes a by 0.36%, b by 0.32% and c by 0.32%, and the angles too.", "The r²SCAN+rVV10 gap changes by −11 meV when squeezed and by +9 meV when stretched, so dE/d ln V is 0.51 eV and dE/dP is −39.6 meV per GPa.", "The gap stays direct, so the least direct gap has nearly the same slope.", "A slope of under 1 eV in the volume is within the method's error, so even its sign is unsure.", "The remaining notes are on the crystal's structure and ground state.", "Its volume ends 7% smaller than in the measured structure from which it began. The calculation leaves out thermal and zero-point expansion."]}, "run_times": {"this_property": ["r²SCAN+rVV10 relaxation in a fixed cell, 11 runs (66 atoms, 80 k-points): from 29 s (5 steps) to 2.5 min (11 steps) on 16 vCPUs, summing to 17 min.", "r²SCAN+rVV10 single point with band energies, 3 runs (66 atoms, bands at 49 k-points): from 18 s to 22 s (both of those: 24 k-points) on 16 vCPUs (Intel Xeon), summing to 58 s.", "Together these used 4.8 vCPU-hours."]}}